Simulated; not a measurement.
{"material": "amorphous SiO₂/largely crystalline HfO₂ with an oxide layer of 75% Mg and 25% V", "family": "dipole layers between amorphous silica and largely crystalline hafnia", "design": {"dopant": "V", "codopant": "Mg", "share": 75}, "added_cations_1e14_per_cm2": {"Mg": 5.44, "V": 1.81}, "method": "Learned potentials made this structure. NEP89 quenched the two films, and PET-MAD relaxed them, and then, with every mass set to 25 u, melted the middle of the stack at 5000 K, held it at 3200 K for 4.5 ps, cooled it to 1400 K in 9 ps and then to 100 K, and relaxed it. r²SCAN at 500 eV (PAW, Γ point, dipole correction) then relaxed it for up to 12 steps, towards 0.12 eV/Å. Atoms tagged 0 stayed where the potentials put them, and those tagged 2 moved as one body. The undoped stacks' and crystalline oxides' values were calculated beforehand in the DFT code, with the same PAW files. A threshold shift is the vacuum step of a blank, which is the same stack with a layer of HfO₂, less this stack's.", "check_against_measurements": "This method missed its check: for six elements, differences between mean shifts were 0.32 V off, where 0.25 was allowed and predicting no change gives 0.44. That supports a large change's direction, and not its size. The other quantities are unchecked. No measured shift was compared for V.", "limits": "There is no silicon channel, gate metal or fixed charge, and the layer was put at the interface by hand. The potentials have no explicit long-range electrostatics. PET-MAD's energies favour large dipoles more than r²SCAN's do, so it probably exaggerates differences between layers. The slab's free faces can set its gap. The melt's height is fixed by an assumed volume for each oxide, which the added thickness mostly repeats.", "note": "This is one small glass. Its step scatters from glass to glass by 0.6 to 1.2 V, depending on the layer, so only the mean of many is a prediction. A state's shares are as the DFT code divides it among the atoms, and another division would give other shares.", "zero_of_the_shifts": "The blank only adds HfO₂ to HfO₂, which should shift nothing, yet its vacuum step lies 0.26 ± 0.05 V from that of the stack with no layer, for an unknown cause. So the zero of these shifts is unsure by about that much, and those from the blank were mostly more negative than the measured ones.", "threshold_shift_of_all_cells_V": {"mean": -0.298, "standard_error": 0.081, "cells": 127, "mean_from_the_stack_with_no_layer": -0.029}, "r2SCAN": {"vacuum_step_hafnia_less_silica_eV": -1.037, "slab_gap_eV": 2.352, "highest_filled_state_shares": {"Si": 0.0, "O": 0.94, "Hf": 0.05, "Mg": 0.0, "V": 0.01}, "lowest_empty_state_shares": {"Si": 0.0, "O": 0.26, "Hf": 0.04, "Mg": 0.0, "V": 0.7}, "threshold_shift_V": -0.436, "largest_force_left_eV_per_angstrom": 0.123, "dopants": {"Mg": {"effective_coordination_number": 4.03, "oxygen_bond_angstrom": 2.037, "share_of_its_oxygens_on_Si": 0.55, "share_of_its_oxygens_on_Hf": 0.55}, "V": {"effective_coordination_number": 3.85, "oxygen_bond_angstrom": 1.735, "share_of_its_oxygens_on_Si": 0.12, "share_of_its_oxygens_on_Hf": 0.75}}, "Si_O_Si_bridges": 42, "oxygens_on_one_Si": 12, "O_O_bonds": 0}, "structure_from_the_learned_potentials": {"cell_angstrom": [10.5, 10.5, 28.0], "elements": "Si Si O O O O O Si O O Si O O O Si O O O Si O O Si Si O O O O Si O O O O Si O Si O Si O Si O O O O O Si O Si Si Si O O Si Si O O O O O O Si O O O O O Si O Si Si O Si O O O O Hf O Hf Hf Hf O O O O O O Hf Hf Hf O O O Hf Hf Hf O O O O O Hf O O O O Hf Hf O O Hf O Hf O O O Hf Hf O O O Hf Hf O O Hf O Hf Hf O Hf O Hf O O O O O O O O O O O O Mg O O Mg O O Mg Mg V V O O O O O O Mg O Mg", "tags": "0001110101000000110010010001101100011110110111111000000001011011000101102221221221121121121221121121222211112222121212121211112221221111111122221111111111111111111", "positions_angstrom": [[7.484, 8.54, 5.966], [7.099, 0.85, 5.954], [1.597, 6.34, 5.624], [5.836, 0.424, 11.868], [3.325, 4.013, 14.223], [8.465, 0.436, 11.181], [4.735, 9.194, 8.632], [1.617, 8.783, 11.334], [6.748, 2.186, 5.088], [0.559, 0.932, 10.689], [2.865, 2.581, 6.091], [6.34, 3.605, 7.198], [8.898, 7.745, 6.012], [1.711, 3.65, 5.654], [1.023, 4.974, 6.265], [5.766, 0.5, 6.854], [9.908, 3.057, 11.333], [7.77, 6.869, 14.075], [5.43, 6.338, 5.729], [4.28, 2.982, 5.451], [6.888, 2.591, 10.706], [6.027, 9.98, 8.105], [9.657, 0.68, 7.785], [8.05, 4.449, 13.187], [5.428, 6.012, 7.344], [2.886, 7.628, 7.58], [1.308, 4.886, 7.867], [2.683, 2.652, 14.972], [1.053, 6.275, 10.237], [9.919, 5.189, 6.073], [6.646, 0.331, 9.321], [9.65, 6.114, 12.102], [6.574, 5.019, 7.981], [10.076, 2.051, 8.579], [5.82, 3.424, 5.658], [1.646, 3.259, 9.811], [6.906, 0.882, 10.83], [2.178, 2.272, 12.352], [0.8, 6.171, 11.851], [6.456, 7.503, 5.3], [3.088, 1.176, 10.097], [9.817, 4.532, 9.398], [7.07, 8.876, 7.514], [4.954, 9.212, 19.253], [5.668, 3.718, 10.551], [6.557, 4.81, 9.619], [8.901, 5.825, 13.609], [2.07, 1.019, 11.376], [9.816, 10.356, 10.515], [3.097, 2.569, 7.69], [2.08, 8.963, 5.494], [1.762, 10.338, 6.325], [2.645, 7.499, 5.976], [8.332, 1.097, 6.974], [2.472, 10.2, 7.768], [7.482, 9.965, 5.154], [10.321, 6.966, 8.024], [2.452, 8.67, 9.943], [4.007, 6.961, 5.286], [0.389, 5.706, 8.915], [2.275, 10.075, 12.093], [2.395, 1.121, 5.57], [9.523, 10.071, 8.942], [4.347, 3.393, 9.677], [0.201, 0.15, 6.654], [9.241, 6.435, 6.903], [7.943, 5.784, 7.594], [0.021, 3.016, 9.826], [3.154, 8.936, 8.502], [0.004, 9.023, 11.11], [3.026, 2.571, 9.268], [5.884, 4.93, 5.002], [5.803, 4.082, 20.982], [5.805, 7.582, 20.975], [8.33, 0.588, 21.176], [7.06, 8.219, 15.353], [8.328, 7.587, 21.173], [4.546, 0.582, 22.559], [3.85, 0.246, 19.056], [9.796, 4.084, 22.571], [3.076, 7.579, 21.166], [7.109, 6.582, 19.157], [2.829, 5.347, 16.473], [0.556, 0.595, 20.978], [9.796, 6.556, 18.936], [1.766, 5.66, 19.269], [4.548, 4.08, 22.565], [7.05, 3.464, 14.848], [9.968, 9.452, 16.485], [5.836, 2.334, 22.939], [1.505, 4.874, 12.419], [0.552, 4.082, 20.988], [9.796, 7.585, 22.56], [6.356, 3.575, 18.621], [10.032, 4.388, 18.998], [3.397, 2.328, 22.994], [0.698, 7.729, 16.722], [6.09, 1.806, 14.604], [0.588, 9.337, 22.922], [4.897, 1.942, 18.439], [1.965, 9.333, 21.455], [0.554, 7.581, 20.977], [3.08, 0.585, 21.169], [3.398, 9.33, 22.98], [1.61, 7.507, 12.328], [4.858, 1.571, 16.369], [2.854, 4.124, 18.319], [6.311, 3.085, 16.727], [8.647, 5.84, 22.993], [9.8, 0.586, 22.562], [5.807, 0.592, 20.98], [1.961, 2.332, 21.468], [1.079, 2.774, 14.87], [5.836, 9.333, 22.927], [7.759, 9.294, 19.396], [7.212, 5.835, 21.464], [9.065, 0.586, 19.113], [8.328, 4.085, 21.185], [0.579, 4.176, 17.308], [3.398, 5.835, 22.99], [1.291, 7.762, 18.66], [7.215, 9.337, 21.463], [10.079, 2.301, 18.695], [8.815, 0.626, 17.18], [5.007, 7.309, 18.701], [7.434, 2.061, 19.438], [4.545, 7.58, 22.554], [1.96, 5.829, 21.467], [8.649, 9.336, 22.991], [10.247, 2.19, 16.554], [0.587, 5.837, 22.939], [7.212, 2.336, 21.47], [3.946, 10.42, 17.053], [3.198, 7.584, 17.907], [2.153, 9.488, 19.385], [2.352, 2.498, 19.332], [3.215, 2.823, 16.549], [8.299, 7.9, 17.122], [10.129, 9.267, 18.598], [5.524, 9.38, 14.841], [8.649, 2.335, 22.998], [5.836, 5.834, 22.931], [0.588, 2.332, 22.941], [3.077, 4.081, 21.182], [5.162, 0.357, 13.61], [8.191, 4.364, 18.379], [5.145, 4.245, 11.936], [4.09, 8.609, 16.13], [5.699, 7.639, 16.893], [3.766, 7.003, 14.666], [0.8, 5.82, 16.068], [3.25, 3.986, 12.268], [3.978, 5.46, 15.182], [8.394, 7.678, 18.798], [5.638, 5.059, 15.238], [10.105, 5.56, 14.605], [8.817, 2.889, 15.421], [8.62, 9.355, 15.054], [0.662, 0.469, 16.155], [3.579, 1.35, 14.624], [0.495, 3.277, 13.023], [4.691, 4.969, 18.619], [8.419, 4.292, 11.2]]}, "structure_after_r2SCAN": {"cell_angstrom": [10.5, 10.5, 28.0], "elements": "Si Si O O O O O Si O O Si O O O Si O O O Si O O Si Si O O O O Si O O O O Si O Si O Si O Si O O O O O Si O Si Si Si O O Si Si O O O O O O Si O O O O O Si O Si Si O Si O O O O Hf O Hf Hf Hf O O O O O O Hf Hf Hf O O O Hf Hf Hf O O O O O Hf O O O O Hf Hf O O Hf O Hf O O O Hf Hf O O O Hf Hf O O Hf O Hf Hf O Hf O Hf O O O O O O O O O O O O Mg O O Mg O O Mg Mg V V O O O O O O Mg O Mg", "tags": "0001110101000000110010010001101100011110110111111000000001011011000101102221221221121121121221121121222211112222121212121211112221221111111122221111111111111111111", "positions_angstrom": [[7.484, 8.54, 5.966], [7.099, 0.85, 5.954], [1.597, 6.34, 5.624], [5.896, 0.24, 11.708], [3.877, 3.817, 14.213], [8.529, 0.41, 11.157], [4.735, 9.194, 8.632], [1.663, 8.742, 11.337], [6.748, 2.186, 5.088], [0.622, 0.889, 10.68], [2.865, 2.581, 6.091], [6.34, 3.605, 7.198], [8.898, 7.745, 6.012], [1.711, 3.65, 5.654], [1.023, 4.974, 6.265], [5.766, 0.5, 6.854], [10.022, 3.026, 11.384], [8.046, 6.875, 14.122], [5.43, 6.338, 5.729], [4.28, 2.982, 5.451], [6.926, 2.542, 10.719], [6.027, 9.98, 8.105], [9.657, 0.68, 7.785], [8.292, 4.438, 13.241], [5.428, 6.012, 7.344], [2.886, 7.628, 7.58], [1.308, 4.886, 7.867], [3.328, 2.444, 15.01], [1.148, 6.178, 10.252], [9.919, 5.189, 6.073], [6.726, 0.351, 9.248], [9.849, 6.087, 12.174], [6.574, 5.019, 7.981], [10.076, 2.051, 8.579], [5.82, 3.424, 5.658], [1.693, 3.223, 9.801], [6.982, 0.848, 10.767], [2.287, 2.206, 12.356], [0.983, 6.082, 11.88], [6.456, 7.503, 5.3], [3.127, 1.115, 10.071], [9.849, 4.517, 9.446], [7.07, 8.876, 7.514], [5.521, 9.055, 19.312], [5.733, 3.691, 10.529], [6.592, 4.78, 9.592], [9.151, 5.789, 13.684], [2.136, 0.97, 11.372], [9.882, 10.316, 10.508], [3.097, 2.569, 7.69], [2.08, 8.963, 5.494], [1.762, 10.338, 6.325], [2.645, 7.499, 5.976], [8.332, 1.097, 6.974], [2.472, 10.2, 7.768], [7.482, 9.965, 5.154], [10.321, 6.966, 8.024], [2.468, 8.638, 9.934], [4.007, 6.961, 5.286], [0.404, 5.696, 8.93], [2.315, 10.027, 12.093], [2.395, 1.121, 5.57], [9.572, 10.052, 8.933], [4.417, 3.302, 9.673], [0.201, 0.15, 6.654], [9.241, 6.435, 6.903], [7.943, 5.784, 7.594], [0.074, 2.976, 9.857], [3.154, 8.936, 8.502], [0.047, 8.973, 11.118], [3.068, 2.528, 9.27], [5.884, 4.93, 5.002], [6.589, 3.722, 20.962], [6.591, 7.223, 20.955], [9.116, 0.229, 21.156], [7.704, 8.284, 15.448], [9.113, 7.227, 21.153], [5.332, 0.222, 22.539], [4.317, 0.081, 18.947], [10.582, 3.725, 22.551], [3.862, 7.219, 21.146], [7.847, 6.341, 19.032], [3.419, 5.048, 16.498], [1.342, 0.235, 20.958], [10.52, 6.228, 18.854], [2.508, 5.291, 19.249], [5.334, 3.72, 22.545], [7.7, 3.172, 14.829], [10.732, 9.166, 16.436], [6.622, 1.974, 22.919], [1.658, 4.806, 12.54], [1.338, 3.722, 20.968], [10.582, 7.226, 22.54], [7.054, 3.087, 18.516], [10.682, 4.036, 18.983], [4.183, 1.968, 22.974], [1.461, 7.446, 16.667], [6.602, 1.739, 14.296], [1.374, 8.977, 22.902], [5.705, 1.428, 18.278], [2.75, 8.973, 21.435], [1.34, 7.221, 20.957], [3.866, 0.225, 21.149], [4.183, 8.97, 22.96], [1.749, 7.456, 12.314], [5.571, 1.054, 16.218], [3.61, 3.792, 18.28], [7.186, 2.485, 16.644], [9.432, 5.48, 22.973], [10.586, 0.226, 22.542], [6.593, 0.232, 20.96], [2.746, 1.972, 21.448], [1.73, 2.629, 14.974], [6.622, 8.973, 22.907], [8.453, 8.958, 19.358], [7.998, 5.475, 21.444], [9.773, 0.266, 19.073], [9.114, 3.726, 21.165], [1.086, 3.9, 17.234], [4.184, 5.475, 22.97], [2.006, 7.394, 18.644], [8.001, 8.977, 21.443], [10.805, 1.97, 18.663], [9.494, 0.326, 17.132], [5.773, 7.246, 18.795], [8.202, 1.685, 19.416], [5.331, 7.22, 22.534], [2.746, 5.47, 21.447], [9.435, 8.976, 22.971], [10.854, 1.914, 16.464], [1.373, 5.477, 22.919], [7.998, 1.976, 21.45], [4.328, 10.134, 17.001], [3.955, 7.216, 17.972], [2.789, 9.115, 19.37], [3.215, 2.033, 19.274], [3.998, 2.534, 16.528], [9.035, 7.664, 17.013], [10.808, 8.921, 18.544], [6.192, 9.675, 15.137], [9.434, 1.975, 22.978], [6.622, 5.474, 22.911], [1.374, 1.972, 22.922], [3.863, 3.721, 21.162], [5.577, 0.263, 13.516], [8.842, 4.018, 18.36], [5.22, 4.301, 11.876], [4.628, 8.306, 16.267], [6.409, 7.655, 16.965], [4.517, 6.776, 14.807], [1.273, 5.522, 16.023], [3.381, 3.904, 12.32], [4.605, 5.176, 15.24], [9.142, 7.393, 18.693], [6.208, 4.675, 15.44], [10.323, 5.446, 14.707], [9.607, 2.524, 14.986], [9.39, 9.165, 14.993], [1.361, 0.243, 16.15], [4.108, 1.109, 14.549], [0.624, 3.136, 13.28], [5.435, 4.427, 18.544], [8.593, 4.318, 11.259]]}, "run_times": ["melt and quench of 2 cells with the learned potential PET-MAD, 64 runs (163 atoms): 3,228 to 6,364 s each on 4 vCPUs (AMD EPYC, Intel Xeon).", "r²SCAN relaxation, 128 runs (163 atoms): 107 to 753 s each on 16 vCPUs (AMD EPYC, Intel Xeon).", "HSE06 single point, 4 runs (163 atoms): 547 to 902 s each on 16 vCPUs (AMD EPYC, Intel Xeon)."]}